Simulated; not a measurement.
{"formula": "Na2Ta4O11", "space_group": "R-3c", "property": "point defect", "of": {"defect": "F on O's site", "site": ["O", "36f", 0.0319, 0.2775, 0.5307]}, "method": {"name": "HSE06 supercell at one k-point, with the atoms held where r²SCAN left them after a search in PBEsol, and corrected for its size", "program": "VASP 6.6.1, with our DFT code for the band gap and the permittivities, and pydefect 0.10.1 for the correction"}, "notes": ["Charges from +1 to −1 were calculated, in a supercell of 102 atoms whose images lie 10.8 Å apart. There, at one mean-value k-point, away from Γ, VASP relaxed twelve defect structures with PBEsol, and then, with r²SCAN, the best at each charge that the defect held. A relaxation stops, often at its first step in the second functional, once it is predicted to gain under 4 meV more in the first or 8 meV in the second, and that gain is counted. One that runs out of steps may have up to 50 meV left. The size correction (after Kumagai and Oba) uses a static permittivity of 43 to 75 by axis. Of three sites it is on the one that is lowest at a charge of +1, by 0.29 and 0.80 eV in PBEsol. Its other charges were started only there, and on another site its levels may differ.", "Only the nearest neighbours are listed, so longer bonds may be left out.", "In such a compound of Ta, HSE06's gap may be too wide as well as too narrow, and the levels' depths err with it.", "The remaining notes are on the crystal's structure and ground state.", "In a wide-gap oxide of Ti, V, Nb, Ta, Mo or W, the gap in r²SCAN is typically 0 to 15% below the measured edge of absorption, by our tests.", "With spin–orbit coupling a gap in r²SCAN is usually too narrow, so it needn't be nearer the real one than the gap without."], "caution": "Some of these results are doubtful; see the notes after them.", "structure": {"cell": {"a": 6.212, "c": 36.685}, "sites": [["Na", "12c", 0, 0, 0.1655], ["Ta", "6b", 0, 0, 0], ["Ta", "18e", 0.3633, 0, 0.25], ["O", "12c", 0, 0, 0.0939], ["O", "18e", 0.752, 0, 0.25], ["O", "36f", 0.0319, 0.2775, 0.5307]], "relaxed_in": "r²SCAN", "starting_structure": "a measured one from the Crystallography Open Database"}, "values": {"host_band_gap_eV": 5.01, "stable_charges": [1, 0], "further_charges_may_be_stable": true, "transition_levels": [{"charges": "+1/0", "above_valence_band_eV": null, "below_conduction_band_eV": null}]}, "ground_state": {"method": "r²SCAN", "program": "our DFT code", "energy_above_hull_meV_per_atom": 0, "magnetic_order": "none"}, "notes_on_the_results": {"notes": ["VASP then ran HSE06 on two of the defect's structures and on the perfect cell, with the atoms held. Those are the states that were stable in r²SCAN or might become so, and the hybrid hasn't tested any other charge. The valence-band top is the perfect cell's highest level, moved by r²SCAN's step from its k-point to the true top, and the gap of 5.0 eV is HSE06's by our DFT code. These values leave out spin–orbit coupling, which narrows the ground state's gap by 0.13 eV.", "As the Fermi level rises through the gap, the defect's charge goes from +1 to 0. (+1/0) isn't settled: at a charge of 0, the study in r²SCAN, with self-interaction taken out, traps its electron, and the hybrid binds it less than that study does, and by under 0.6 eV if at all, on a structure from that study. It isn't known whether the defect can turn negative.", "Counting from the valence-band top, the study from r²SCAN's energies, in the same gap, has (+1/0) at 4.62 eV. That study's energy at a charge of 0 isn't plain r²SCAN's, whose self-interaction tends to spread a carrier. The trapped electron's energy is taken from its orbital, as calculated in the same structure without that carrier.", "At a charge of +1, it has 2 Ta at 2.15 to 2.19 Å and 1 Na at 2.48 Å, where O had 2 Ta at 1.97 Å and 1 Na at 2.45 Å.", "With self-interaction taken out, the study in r²SCAN traps an electron 0.39 eV from the conduction-band bottom, at a charge of 0. Methods can differ by half an eV or more on such a carrier, even on one structure.", "At a charge of −1 the extra electrons spread widely from each of the search's usual starting structures that settled in PBEsol, whose conduction band lies too low. So four distorted starting structures were relaxed again at a k-point where that band lies 0.17 eV higher. None gave a settled structure with those electrons localised in the gap. A DX centre isn't ruled out.", "These further numbers aren't settled. A state at a charge of 0 isn't counted, since a carrier is bound less than in r²SCAN with its self-interaction taken out. If it is counted, then by HSE06's own states, at +1 and 0, (+1/0) lies 0.11 eV below the conduction-band bottom.", "No starting structure put a second electron into the first one's distortion, so a state with two may lie lower than any here, which would deepen its level or add one.", "The remaining notes are on the crystal's structure and ground state.", "The ground state's band edges weren't searched for again with spin–orbit coupling, so its gap with that may be too wide."], "on_the_method": {"known_error": "Twenty donors' levels were 0.13 eV from measured ones on average, but the eight deeper than 0.1 eV were 0.3 off and the worst 1.2."}}, "run_times": {"this_property": ["Our DFT code, r²SCAN single point (34 atoms, 32 k-points): 26 s on 4 vCPUs (Intel Xeon).", "Our DFT code, HSE06 single point (34 atoms, 16 k-points): 34 s on 16 vCPUs (AMD EPYC).", "Our DFT code, r²SCAN single point with band energies (34 atoms, 50 k-points, bands at 4 k-points): 13 s on 4 vCPUs (AMD EPYC).", "Our DFT code, r²SCAN DFPT Γ-point phonons, permittivity and Born charges with their ground state (34 atoms, 32 k-points, further k-points of its own for the field's response): 93 s on 16 vCPUs (AMD EPYC).", "pydefect, finite-size charge corrections, 17 runs: 2 to 4 s each on 4 vCPUs, summing to 39 s.", "Its runs, timed or not, include those on the perfect crystal, and the semilocal search for the defect's structures."]}}